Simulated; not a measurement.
{"step": "Al(N(CH3)2)3* + TaF5* → Al(N(CH3)2)3F* + TaF4*", "face": "Al₃Ta(110)", "about": "Part of a network of reactions for the thermal atomic layer deposition of Al3Ta on itself. The slab was cut from the crystal at rev-vdW-DF2's lattice (a = 3.846, c = 8.550 Å), and is 8.1 Å thick, with its lowest 57% of atoms held and Al outermost. In rev-vdW-DF2 it had the lowest surface energy of 23 endings of 9 low-index faces that aren't polar, each in its smallest cell, at chemical potentials midway between those of the film's equilibria with its two neighbouring solids. In rev-vdW-DF2's tests of this slab with Cl, CO and an adatom, a finer k-mesh than the energies' moved an energy of adsorption by up to 0.01 eV (0.7%), a wider cell (where the site was the same) by 0.01 eV (0.6%), and more held layers by 0.04 eV (2.3%), where the percentages are of those energies' mean size.", "method": "Plane-wave PAW DFT in our DFT code. rev-vdW-DF2 made the structures and vibrations, from starts that learned potentials proposed, and r²SCAN+rVV10, optB88-vdW and RPBE are single points on those structures. optB88-vdW is close kin to rev-vdW-DF2, so their agreement shows little, and RPBE has no dispersion, so it binds large fragments too weakly. A star marks what is adsorbed. Each fragment is alone in its cell on a clean face, where a film that grows is crowded and rough. Energies are electronic, with no zero-point energy unless they say so. The slab is Al88Ta24, with its lowest 64 atoms held, in a cell of 1.86 nm² by 27.5 Å, with a dipole correction. Its k-mesh is 2×2 shifted for structures and 3×3 shifted for energies, which are extrapolated from a Gaussian smearing of 0.2 eV. Each energy had a search for lower electronic states. rev-vdW-DF2's also tested for a magnet, and the other methods have spin only where it found one. Wavenumbers are with the slab held still, so by the reduced mass the stretch of a bond to one of its atoms is too low, by up to about half where that atom is much the lighter. Reactants and products are each at their lowest found, and apart, from runs that aren't among those timed here. For a metal complex that any cycle doses, a whole silane, H2, O2, O3 and N2O, that is only among the forms in which it lands from the gas. Atoms count as bonded within 1.22 times the sum of their covalent radii plus 0.1 Å, and hollows of different stacking aren't told apart.", "search": "The learned potential PET-MAD began 18 scans and 40 guesses with the bonds half made, and refined the lowest, which it also tried at 24 other places. Another learned potential climbed from 32 copies of the lowest tops. DFT tried 4 of the lowest paths, and a lower one may exist. Moves between sites and conformers are taken to be faster than the step. One calculator jumped between all these structures, which is the likely cause of any warning on its trajectory's energy.", "known_errors": ["Against 15 barriers of small molecules on Ru, Rh, Ir and NiAl, derived from measurements (three are those of functionals that match molecular beams, one of them RPBE), the mean absolute error was 0.41 eV (46% of the mean size) in rev-vdW-DF2, 0.50 (55%) in r²SCAN+rVV10, 0.35 (39%) in optB88-vdW and 0.16 (18%) in RPBE. On average rev-vdW-DF2 put the 7 from the gas 0.56 eV (77%) too low, the 5 splittings on the surface 0.29 eV (31%) too low and the 3 recombinations 0.28 eV (22%) too high. In rev-vdW-DF2, 29 differences between them of over 0.2 eV (0.87 on average) were 58% off, and 86% had the right sign. So rev-vdW-DF2 missed our pass mark (0.2 eV and 25%, with differences under 50% off and 85% right in sign). RPBE met it. Trends between faces are barely tested. No measured case had a halogen, a precursor or a large ligand, or was on Mo or a silicide.", "In all 26 whole reactions that were checked against tabulated enthalpies (of metal halides, carbonyls and RuO₄), all four methods put the way from the gaseous precursor to the film too far uphill, by a mean 1.6 to 1.9 eV a molecule (47% to 57% of the mean size). Their spread doesn't show this error, and how it's shared among the steps is unknown.", "A random 162 steps were searched again on PET-MAD alone, about three times as hard and from another seed. In rev-vdW-DF2 its top was over 0.1 eV lower (about 14% of a typical barrier) in 24, and that much higher in 11. Only 10 of the lower ones were converged saddles that lead to the products, and those were at most 0.5 eV lower.", "As a test of the program alone, VASP made r²SCAN+rVV10 single points on the same structures for 1099 steps of smaller fragments without spin. Its barriers differed from our DFT code's by a mean 0.004 eV (0.6% of their mean size), and by at most 0.03."], "outcome": "The top is a saddle that was converged on DFT's forces, with a negative curvature along its mode. DFT relaxations from its two sides gave the structures before and after it. Those could stop at 0.05 eV/Å, so either may be a shelf and no true minimum.", "top_above_the_reactants_eV": {"rev-vdW-DF2": 0.79, "r²SCAN+rVV10": 0.86, "optB88-vdW": 0.74, "RPBE": 0.74, "range": "0.12 eV, 15% of their mean size (0.12 eV without RPBE)"}, "reaction_energy_eV": {"rev-vdW-DF2": -0.02, "r²SCAN+rVV10": 0.11, "optB88-vdW": -0.06, "RPBE": 0.03, "range": "0.17 eV, of values near zero (0.17 eV without RPBE)", "signs": "differ"}, "rates": {"about": "By transition-state theory, at kT/h over the highest in free energy of the top and the two sides, with no tunnelling, diffusion or count of equivalent paths. Where two fragments meet, a constant is per site, and is to be multiplied by both coverages. The adsorbate's atoms vibrate harmonically on a rigid slab, with imaginary modes and those under 50 cm⁻¹ raised to that, which understates the entropy of what is loosely bound.", "°C": [200, 300, 400], "forward": {"rev-vdW-DF2_zero_point_change_to_the_top_eV": -0.01, "rev-vdW-DF2_prefactor_over_the_top_at_300_°C_per_s": "1.6e+13", "log10_rate_constant_per_s": {"rev-vdW-DF2": [4.8, 6.3, 7.3], "r²SCAN+rVV10": [4.0, 5.7, 6.8], "optB88-vdW": [5.3, 6.7, 7.7], "RPBE": [5.3, 6.7, 7.7], "range": [1.3, 1.0, 0.9], "range_without_RPBE": [1.3, 1.0, 0.9]}}, "backward": {"rev-vdW-DF2_zero_point_change_to_the_top_eV": -0.04, "rev-vdW-DF2_prefactor_over_the_top_at_300_°C_per_s": "1.7e+13", "log10_rate_constant_per_s": {"rev-vdW-DF2": [5.0, 6.5, 7.5], "r²SCAN+rVV10": [5.6, 6.9, 7.9], "optB88-vdW": [5.0, 6.5, 7.5], "RPBE": [6.0, 7.3, 8.2], "range": [1.0, 0.8, 0.7], "range_without_RPBE": [0.6, 0.4, 0.4]}}}, "in_rev-vdW-DF2": {"apart": {"Al(N(CH3)2)3*": "Al to 3 Al and 1 Ta; N to 1 Al (×2)", "TaF5*": "Ta to 4 Al and 1 Ta; F to 1 Al (×4)", "Al(N(CH3)2)3F*": "Al to 1 Al; N to 1 Al (×3)", "TaF4*": "Ta to 4 Al and 1 Ta; F to 1 Al (×4)"}, "along_the_path": {"before": {"eV_against_the_top_on_the_structures_mesh": -0.47, "parting_Ta29–F34_Å": 2.12, "forming_Al1–F34_Å": 3.4, "bonded": "Al to 2 Al and 1 Ta; N to 1 Al (×2); Ta to 4 Al and 1 Ta; F to 1 Al (×3)"}, "top": {"eV_against_the_top_on_the_structures_mesh": 0.0, "parting_Ta29–F34_Å": 3.4, "forming_Al1–F34_Å": 2.27, "bonded": "Al to 2 Al and 1 Ta; N to 1 Al (×2); Ta to 3 Al and 1 Ta; F to 1 Al (×3)"}, "after": {"eV_against_the_top_on_the_structures_mesh": -0.01, "parting_Ta29–F34_Å": 3.57, "forming_Al1–F34_Å": 2.03, "bonded": "Al to 3 Al and 1 Ta; N to 1 Al (×2); Ta to 3 Al and 1 Ta; F to 1 Al (×3)"}}, "at_the_top": {"bonds_to_the_slab_Å": {"Al1–Al(s)": [2.96, 3.01], "Al1–Ta(s)": [3.12], "N6–Al(s)": [2.03], "N15–Al(s)": [1.97], "Ta29–Ta(s)": [2.8], "Ta29–Al(s)": [2.83, 2.86, 3.3], "F32–Al(s)": [1.89], "F33–Al(s)": [1.9], "F34–Al(s)": [1.74]}, "own_bonds_Å": {"Al1–N6": 2.02, "C2–N6": 1.48, "N6–C7": 1.49, "Al1–N15": 2.17, "C11–N15": 1.49, "N15–C16": 1.48, "Al1–N24": 1.83, "C20–N24": 1.44, "N24–C25": 1.44, "Ta29–F30": 1.91, "Ta29–F31": 1.88, "Ta29–F32": 2.07, "Ta29–F33": 2.04, "Al1–F34": 2.27}, "bader_charge_e": -2.81, "bader_charges_e": {"Al1": 1.96, "C2": 0.29, "N6": -1.47, "C7": 0.28, "C11": 0.29, "N15": -1.45, "C16": 0.3, "C20": 0.37, "N24": -1.36, "C25": 0.36, "Ta29": 1.69, "F30": -0.69, "F31": -0.66, "F32": -0.84, "F33": -0.82, "F34": -0.93}, "work_function_eV": {"clean": 4.01, "with_it": 3.97}, "d_band_centre_of_the_bonded_atoms_when_clean_eV": 0.47, "largest_move_of_a_slab_atom_Å": 0.22, "wavenumbers_cm-1": "39i 47 59 65 79 89 96 102 108 112 126 128 132 157 159 166 174 178 195 201 218 229 234 237 249 251 256 265 268 285 298 308 311 320 328 353 367 397 427 443 449 474 496 508 523 571 595 626 867 885 969 1003 1014 1055 1062 1071 1076 1078 1087 1118 1127 1139 1166 1179 1199 1247 1375 1380 1390 1390 1404 1410 1412 1414 1418 1423 1432 1436 1448 1449 1450 1458 1464 1470 2812 2820 2825 2844 2863 2878 2897 2904 2927 2943 2947 2957 2963 2974 2984 2992 3012 3102", "structure_Å": "Al1 0.00 0.00 1.89; C2 -2.80 0.71 2.61; H3 -2.70 1.56 1.93; H4 -3.86 0.41 2.63; H5 -2.53 1.03 3.63; N6 -1.96 -0.42 2.17; C7 -2.26 -1.54 3.10; H8 -1.71 -2.45 2.84; H9 -2.00 -1.26 4.13; H10 -3.35 -1.76 3.06; C11 1.62 2.41 2.66; H12 1.62 2.32 3.75; H13 2.37 1.70 2.28; H14 1.95 3.44 2.39; N15 0.27 2.15 2.10; C16 -0.63 3.08 2.81; H17 -0.24 4.11 2.75; H18 -1.64 3.08 2.38; H19 -0.71 2.81 3.88; C20 2.15 -1.36 3.34; H21 1.90 -2.28 3.91; H22 2.43 -1.68 2.33; H23 3.06 -0.93 3.82; N24 1.07 -0.40 3.32; C25 0.73 0.04 4.65; H26 0.41 -0.80 5.30; H27 1.59 0.52 5.17; H28 -0.09 0.78 4.63; Ta29 0.23 -5.65 1.59; F30 1.62 -6.87 2.08; F31 -1.03 -4.76 2.67; F32 -0.86 -7.39 1.89; F33 1.74 -4.32 1.89; F34 0.05 -2.26 1.72; Ta(s) 0.13 -0.09 -1.23; Al(s) 0.34 2.43 0.15; Al(s) -2.28 -0.84 0.20; Ta(s) -0.34 -5.17 -1.11; Al(s) 1.80 -6.83 -1.07; Al(s) -0.75 -7.82 0.05; Al(s) 2.17 -4.23 0.05; Al(s) -0.10 -2.56 0.01"}}, "notes": ["Whatever has over nine atoms other than H is in a wider cell than the rest. Each energy is taken against its own cell's clean slab."], "run_times": ["a search for a fragment's poses with the learned potential PET-MAD (140 atoms): 1,957 s on 16 vCPUs (AMD EPYC).", "a search for a step's saddles with the learned potential PET-MAD (146 atoms): 3,070 s on 16 vCPUs (Intel Xeon).", "rev-vdW-DF2 search for a saddle and its ends in our DFT code, with the learned potential PET-MAD choosing the steps, 2 runs (146 atoms): 566 to 1,298 s each on 16 vCPUs (AMD EPYC).", "rev-vdW-DF2 relaxation of a slab in our DFT code (112 atoms): 74 s on 16 vCPUs (AMD EPYC).", "rev-vdW-DF2 single point on a slab in our DFT code, with a search for lower electronic states, 2 runs (112 atoms): 42 to 577 s each on 16 vCPUs (AMD EPYC).", "r²SCAN+rVV10 single point on a slab in our DFT code, with a search for lower electronic states, 2 runs (112 to 146 atoms): 257 to 266 s each on 16 vCPUs (AMD EPYC).", "optB88-vdW single point on a slab in our DFT code, with a search for lower electronic states, 2 runs (112 to 146 atoms): 103 to 128 s each on 16 vCPUs (AMD EPYC).", "RPBE single point on a slab in our DFT code, with a search for lower electronic states, 2 runs (112 to 146 atoms): 89 to 124 s each on 16 vCPUs (Intel Xeon).", "searches for saddles and their ends with a learned potential, and not DFT (146 atoms): 28 s on one shared H100.", "a run of our DFT code that needed more memory (146 atoms): 271 s on 16 vCPUs (AMD EPYC).", "rev-vdW-DF2 single point on a slab in our DFT code, with a search for lower electronic states (146 atoms): 658 s on 32 vCPUs (Intel Xeon).", "rev-vdW-DF2 force constants of an adsorbate by finite differences in our DFT code, 6 runs (146 atoms): 868 to 1,440 s each on 16 vCPUs (AMD EPYC, Intel Xeon)."]}